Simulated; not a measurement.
{"material": "amorphous SiO₂/largely crystalline HfO₂ with an oxide layer of 75% Pr and 25% Ba", "family": "dipole layers between amorphous silica and largely crystalline hafnia", "design": {"dopant": "Ba", "codopant": "Pr", "share": 75}, "added_cations_1e14_per_cm2": {"Ba": 1.81, "Pr": 5.44}, "method": "Learned potentials made this structure. NEP89 quenched the two films, and PET-MAD relaxed them, and then, with every mass set to 25 u, melted the middle of the stack at 5000 K, held it at 3200 K for 4.5 ps, cooled it to 1400 K in 9 ps and then to 100 K, and relaxed it. r²SCAN in our DFT code at 500 eV (PAW, Γ point, dipole correction) then relaxed it for up to 12 steps, towards 0.12 eV/Å. Atoms tagged 0 stayed where the potentials put them, and those tagged 2 moved as one body. The undoped stacks' and crystalline oxides' values were calculated beforehand in our DFT code, with the same PAW files. A threshold shift is the vacuum step of a blank, which is the same stack with a layer of HfO₂, less this stack's. The learned potential is poor for open 4f shells, so it melted La in place of Pr, and only the DFT relaxation tells the two apart. There Pr is trivalent, with its 4f electrons held in the core, so their levels are left out of the gap.", "check_against_measurements": "This method missed its check: for six elements, differences between mean shifts were 0.32 V off, where 0.25 was allowed and predicting no change gives 0.44. That supports a large change's direction, and not its size. The other quantities are unchecked. No measured shift was compared for Ba. No measured shift was compared for Pr.", "limits": "There is no silicon channel, gate metal or fixed charge, and the layer was put at the interface by hand. The potentials have no explicit long-range electrostatics. PET-MAD's energies favour large dipoles more than r²SCAN's do, so it probably exaggerates differences between layers. The slab's free faces can set its gap. The melt's height is fixed by an assumed volume for each oxide, which the added thickness mostly repeats.", "note": "This is one small glass. Its step scatters from glass to glass by 0.6 to 1.2 V, depending on the layer, so only the mean of many is a prediction. A state's shares are as our DFT code divides it among the atoms, and another division would give other shares.", "caution": "Some of these results are doubtful; see the notes after them.", "zero_of_the_shifts": "The blank only adds HfO₂ to HfO₂, which should shift nothing, yet its vacuum step lies 0.26 ± 0.05 V from that of the stack with no layer, for an unknown cause. So the zero of these shifts is unsure by about that much, and those from the blank were mostly more negative than the measured ones.", "threshold_shift_of_all_cells_V": {"mean": -0.905, "standard_error": 0.081, "cells": 128, "mean_from_the_stack_with_no_layer": -0.641}, "r2SCAN": {"vacuum_step_hafnia_less_silica_eV": -0.034, "slab_gap_eV": 3.743, "highest_filled_state_shares": {"Si": 0.0, "O": 0.96, "Hf": 0.04, "Pr": 0.0, "Ba": 0.0}, "lowest_empty_state_shares": {"Si": 0.03, "O": 0.51, "Hf": 0.05, "Pr": 0.33, "Ba": 0.08}, "threshold_shift_V": -2.058, "largest_force_left_eV_per_angstrom": 0.082, "dopants": {"Ba": {"effective_coordination_number": 4.7, "oxygen_bond_angstrom": 2.632, "share_of_its_oxygens_on_Si": 0.6, "share_of_its_oxygens_on_Hf": 0.5}, "Pr": {"effective_coordination_number": 5.42, "oxygen_bond_angstrom": 2.414, "share_of_its_oxygens_on_Si": 0.29, "share_of_its_oxygens_on_Hf": 0.82}}, "Si_O_Si_bridges": 42, "oxygens_on_one_Si": 12, "O_O_bonds": 0}, "structure_from_the_learned_potentials": {"cell_angstrom": [10.5, 10.5, 30.0], "elements": "Si O Si Si Si O O O O Si O O Si O O O O O Si O O Si O O Si Si O Si O Si O O O O Si O O Si O Si O O O Si Si O Si Si Si O Si O O O Si O O O O O O O O Si O O O O O Si O O O Hf Hf Hf Hf Hf Hf O Hf O Hf O O O O O Hf Hf O O O O Hf O O O Hf O O O O O Hf O O O O Hf Hf Hf Hf O O O O O O O O Hf O Hf O O O Hf O O O O Hf O O O O Hf O Hf O O Hf O O O Pr O O Pr Ba Ba Pr O O O Pr Pr O O O O Pr", "tags": "1111011000111011111000110010011000100100011110010011110001100100001101111212212111112121222112222111121212112122121122111121122111221122222212221111111111111111111", "positions_angstrom": [[9.087, 8.599, 12.038], [0.087, 8.909, 12.549], [6.614, 7.513, 13.211], [2.627, 7.878, 9.612], [8.864, 7.868, 6.58], [10.137, 2.088, 12.131], [1.954, 7.638, 11.059], [5.533, 2.681, 6.917], [7.373, 4.471, 6.277], [2.384, 2.802, 9.133], [1.552, 6.85, 13.589], [9.026, 3.753, 10.546], [5.249, 5.133, 11.954], [10.433, 10.126, 8.808], [5.845, 8.809, 12.542], [8.728, 1.238, 9.992], [9.2, 7.856, 10.597], [3.345, 9.37, 9.671], [7.969, 7.474, 9.611], [9.747, 3.645, 5.628], [7.304, 3.575, 8.721], [9.928, 2.061, 6.008], [5.901, 1.691, 14.277], [8.243, 7.752, 13.162], [4.35, 5.27, 9.037], [6.373, 3.944, 7.428], [5.426, 0.115, 10.748], [0.784, 9.171, 7.796], [3.167, 4.187, 8.918], [1.599, 8.155, 12.597], [0.522, 4.66, 12.103], [6.188, 0.344, 5.898], [8.029, 0.079, 7.744], [1.421, 7.861, 8.481], [0.847, 3.15, 11.693], [2.064, 2.247, 7.669], [4.922, 0.519, 8.251], [6.712, 2.821, 13.461], [10.311, 8.581, 6.659], [8.949, 4.845, 6.41], [3.718, 6.763, 9.116], [3.673, 9.376, 16.116], [2.734, 9.075, 13.202], [8.476, 4.538, 9.256], [4.198, 0.248, 9.626], [1.906, 10.106, 7.112], [2.13, 1.106, 6.536], [8.779, 2.288, 11.204], [5.07, 1.144, 6.751], [5.334, 5.141, 7.768], [6.515, 9.484, 11.221], [6.399, 6.216, 12.261], [3.307, 1.593, 9.935], [7.778, 5.892, 9.76], [7.746, 10.481, 6.138], [3.649, 1.097, 5.952], [9.071, 6.394, 5.905], [5.177, 4.881, 10.366], [7.521, 2.179, 12.174], [9.815, 1.931, 7.637], [0.899, 1.515, 5.537], [7.705, 3.503, 14.532], [9.45, 4.824, 7.967], [9.256, 0.728, 8.576], [8.181, 7.773, 8.065], [7.981, 8.925, 5.698], [3.82, 5.682, 12.454], [6.028, 7.258, 14.656], [8.751, 1.072, 5.421], [2.226, 10.174, 16.103], [6.67, 8.354, 10.065], [1.116, 2.939, 10.098], [8.862, 3.528, 17.429], [7.062, 9.186, 24.15], [5.908, 3.855, 20.848], [8.812, 6.602, 23.051], [5.309, 1.35, 23.049], [3.789, 8.559, 20.707], [5.309, 6.6, 23.052], [5.573, 1.857, 20.884], [6.977, 0.311, 20.411], [4.881, 1.333, 17.188], [8.986, 2.577, 19.338], [4.928, 5.647, 16.949], [1.808, 10.481, 24.52], [2.197, 0.458, 17.535], [0.064, 5.194, 22.572], [3.571, 10.279, 19.534], [0.061, 9.189, 24.151], [1.809, 6.6, 23.056], [0.057, 10.443, 22.567], [8.331, 9.38, 19.896], [10.27, 5.833, 16.127], [3.558, 10.438, 22.565], [0.061, 3.937, 24.153], [7.061, 2.463, 22.761], [1.808, 2.787, 24.576], [7.38, 3.961, 19.703], [8.82, 9.934, 17.976], [1.872, 6.435, 20.875], [4.366, 4.422, 19.741], [8.812, 8.038, 24.578], [8.567, 1.499, 20.996], [5.309, 10.479, 24.521], [0.252, 7.512, 20.278], [0.061, 7.719, 22.761], [0.073, 3.738, 19.491], [1.755, 1.58, 20.83], [8.808, 10.48, 24.525], [0.212, 4.442, 17.516], [8.811, 1.351, 23.05], [3.561, 9.186, 24.149], [3.651, 5.917, 18.323], [1.81, 8.04, 24.579], [5.183, 6.716, 21.009], [1.725, 8.999, 20.713], [7.062, 10.436, 22.565], [3.559, 7.713, 22.763], [10.169, 0.947, 18.716], [8.958, 6.859, 20.916], [4.164, 7.839, 18.841], [4.625, 9.97, 17.86], [0.06, 2.471, 22.758], [2.17, 4.955, 13.26], [8.862, 8.113, 17.068], [7.061, 7.713, 22.762], [8.807, 5.229, 24.522], [0.338, 7.559, 16.989], [2.268, 4.32, 18.127], [8.771, 0.547, 16.156], [5.31, 2.787, 24.575], [3.556, 5.186, 22.569], [1.465, 0.136, 19.494], [0.206, 6.32, 18.647], [7.058, 5.187, 22.567], [3.559, 2.464, 22.762], [5.308, 5.228, 24.525], [3.559, 3.935, 24.152], [8.812, 2.788, 24.578], [1.807, 1.352, 23.047], [7.549, 1.198, 18.616], [5.31, 8.038, 24.576], [7.06, 3.935, 24.15], [1.81, 5.23, 24.532], [8.043, 9.864, 11.724], [5.664, 9.297, 20.689], [7.006, 2.02, 16.469], [5.582, 3.765, 12.741], [0.248, 8.934, 18.661], [2.044, 3.928, 20.646], [7.688, 5.847, 16.039], [3.844, 0.804, 12.992], [6.976, 7.48, 19.839], [2.953, 4.655, 15.0], [6.512, 9.448, 17.957], [2.13, 2.856, 12.652], [3.693, 7.12, 15.146], [10.361, 1.475, 14.892], [0.797, 3.01, 16.149], [2.205, 0.914, 15.037], [2.368, 6.902, 17.018], [0.947, 9.232, 15.858], [3.111, 2.84, 16.485]]}, "structure_after_r2SCAN": {"cell_angstrom": [10.5, 10.5, 30.0], "elements": "Si O Si Si Si O O O O Si O O Si O O O O O Si O O Si O O Si Si O Si O Si O O O O Si O O Si O Si O O O Si Si O Si Si Si O Si O O O Si O O O O O O O O Si O O O O O Si O O O Hf Hf Hf Hf Hf Hf O Hf O Hf O O O O O Hf Hf O O O O Hf O O O Hf O O O O O Hf O O O O Hf Hf Hf Hf O O O O O O O O Hf O Hf O O O Hf O O O O Hf O O O O Hf O Hf O O Hf O O O Pr O O Pr Ba Ba Pr O O O Pr Pr O O O O Pr", "tags": "1111011000111011111000110010011000100100011110010011110001100100001101111212212111112121222112222111121212112122121122111121122111221122222212221111111111111111111", "positions_angstrom": [[8.99, 8.638, 12.076], [0.014, 8.911, 12.517], [6.484, 7.629, 13.23], [2.639, 7.897, 9.607], [8.864, 7.868, 6.58], [10.193, 2.184, 12.139], [1.963, 7.718, 11.064], [5.533, 2.681, 6.917], [7.373, 4.471, 6.277], [2.384, 2.802, 9.133], [1.554, 6.941, 13.573], [9.028, 3.813, 10.546], [5.301, 5.234, 11.922], [10.433, 10.126, 8.808], [5.757, 8.916, 12.51], [8.791, 1.275, 9.995], [9.086, 7.834, 10.661], [3.357, 9.381, 9.636], [7.896, 7.499, 9.615], [9.747, 3.645, 5.628], [7.304, 3.575, 8.721], [9.928, 2.061, 6.008], [5.898, 1.851, 14.274], [8.116, 7.914, 13.264], [4.35, 5.27, 9.037], [6.373, 3.944, 7.428], [5.389, 0.207, 10.756], [0.784, 9.171, 7.796], [3.167, 4.187, 8.918], [1.536, 8.24, 12.578], [0.516, 4.725, 12.191], [6.188, 0.344, 5.898], [8.029, 0.079, 7.744], [1.421, 7.861, 8.481], [0.897, 3.257, 11.691], [2.064, 2.247, 7.669], [4.922, 0.519, 8.251], [6.79, 2.872, 13.414], [10.311, 8.581, 6.659], [8.949, 4.845, 6.41], [3.718, 6.763, 9.116], [3.242, 9.941, 16.131], [2.612, 9.195, 13.259], [8.456, 4.566, 9.252], [4.184, 0.275, 9.631], [1.906, 10.106, 7.112], [2.13, 1.106, 6.536], [8.838, 2.336, 11.198], [5.07, 1.144, 6.751], [5.334, 5.141, 7.768], [6.461, 9.554, 11.198], [6.394, 6.38, 12.202], [3.263, 1.595, 9.92], [7.711, 5.91, 9.709], [7.746, 10.481, 6.138], [3.649, 1.097, 5.952], [9.071, 6.394, 5.905], [5.208, 4.897, 10.348], [7.56, 2.176, 12.138], [9.815, 1.931, 7.637], [0.899, 1.515, 5.537], [7.888, 3.47, 14.446], [9.45, 4.824, 7.967], [9.256, 0.728, 8.576], [8.181, 7.773, 8.065], [7.981, 8.925, 5.698], [3.853, 5.749, 12.381], [5.748, 7.392, 14.611], [8.751, 1.072, 5.421], [1.794, 10.761, 16.114], [6.613, 8.428, 10.021], [1.11, 3.02, 10.084], [8.387, 4.206, 17.492], [6.534, 9.97, 24.249], [5.471, 4.594, 20.969], [8.284, 7.386, 23.15], [4.782, 2.134, 23.147], [3.279, 9.342, 20.842], [4.782, 7.384, 23.151], [5.077, 2.619, 20.978], [6.477, 1.086, 20.528], [4.473, 1.927, 17.151], [8.509, 3.309, 19.414], [4.54, 6.494, 17.184], [1.281, 11.265, 24.618], [1.748, 1.046, 17.557], [-0.463, 5.978, 22.671], [3.1, 11.07, 19.612], [-0.466, 9.973, 24.25], [1.282, 7.384, 23.154], [-0.47, 11.227, 22.666], [7.862, 10.165, 20.07], [9.764, 6.524, 16.274], [3.031, 11.222, 22.663], [-0.466, 4.721, 24.252], [6.534, 3.248, 22.86], [1.281, 3.571, 24.675], [6.885, 4.717, 19.761], [8.41, 10.623, 18.15], [1.364, 7.198, 20.991], [3.898, 5.171, 19.901], [8.284, 8.822, 24.677], [8.039, 2.31, 21.096], [4.782, 11.263, 24.62], [-0.247, 8.257, 20.384], [-0.466, 8.503, 22.859], [-0.422, 4.471, 19.588], [1.271, 2.349, 20.914], [8.281, 11.264, 24.624], [-0.215, 5.125, 17.624], [8.284, 2.135, 23.149], [3.034, 9.971, 24.248], [3.172, 6.669, 18.484], [1.283, 8.824, 24.678], [4.603, 7.538, 21.093], [1.216, 9.776, 20.831], [6.535, 11.221, 22.664], [3.032, 8.497, 22.862], [9.716, 1.678, 18.854], [8.445, 7.605, 20.997], [3.544, 8.628, 18.936], [4.125, 10.592, 17.94], [-0.467, 3.255, 22.857], [2.249, 5.064, 13.253], [8.397, 8.755, 17.298], [6.534, 8.497, 22.86], [8.28, 6.013, 24.621], [-0.108, 8.228, 17.107], [1.838, 4.985, 18.285], [8.398, 1.136, 16.331], [4.783, 3.571, 24.674], [3.029, 5.97, 22.668], [1.018, 0.877, 19.609], [-0.189, 7.03, 18.774], [6.531, 5.971, 22.666], [3.032, 3.248, 22.86], [4.781, 6.012, 24.624], [3.032, 4.719, 24.251], [8.285, 3.572, 24.677], [1.28, 2.136, 23.146], [7.077, 1.874, 18.694], [4.783, 8.822, 24.674], [6.533, 4.719, 24.249], [1.283, 6.014, 24.63], [7.992, 9.914, 11.683], [5.145, 10.092, 20.799], [6.651, 2.574, 16.503], [5.739, 3.918, 12.736], [-0.196, 9.662, 18.749], [1.591, 4.696, 20.761], [7.201, 6.599, 16.537], [3.734, 0.953, 13.236], [6.459, 8.305, 19.983], [2.932, 4.927, 15.054], [5.995, 10.028, 18.103], [2.276, 3.033, 12.523], [3.353, 7.581, 15.232], [9.896, 2.175, 14.99], [0.376, 3.7, 16.284], [1.815, 1.492, 15.045], [1.912, 7.456, 17.04], [0.525, 9.804, 15.887], [2.635, 3.367, 16.737]]}, "notes_on_the_results": {"known_limit": "Where our DFT code holds a lanthanide's 4f shell in the core, it uses pslibrary's PAW files with an added f projector. That projector was set by agreement with VASP, so a repeat in VASP isn't wholly independent. "}, "run_times": ["melt and quench of 2 cells with the learned potential PET-MAD, 64 runs (163 atoms): 4,009 to 5,451 s each on 4 vCPUs (AMD EPYC).", "r²SCAN relaxation in our DFT code, 128 runs (163 atoms): 138 to 1,197 s each on 16 vCPUs (AMD EPYC, Intel Xeon).", "HSE06 single point in our DFT code, 4 runs (163 atoms): 580 to 788 s each on 16 vCPUs (AMD EPYC)."]}